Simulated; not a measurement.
{"formula": "Y2CrO5", "space_group": "Pnma", "property": "band gap", "method": {"name": "HSE06, without phonons or spin–orbit coupling", "program": "dft", "known_error": "In our tests on 44 magnetic insulators of 3d metals, HSE06 missed the measured gap, mostly an edge of absorption, by 0.7 eV on average, and was usually too wide."}, "notes": ["Excitations within a partly filled d shell can absorb light far below this gap.", "Coordinates of k are in the reciprocal axes of the conventional cell.", "The remaining notes are on the crystal's structure and ground state.", "r²SCAN+U can choose the wrong magnetic order, or give one to a crystal that really has none."], "caution": "The crystal's structure or ground state is in some doubt; see the notes after the results.", "values": {"band_gap_eV": 2.94, "gap_type": "direct", "valence_top_at": "zone-boundary point k = (0.5, 0, 0)", "conduction_bottom_at": "zone-boundary point k = (0.5, 0, 0)", "least_direct_gap_eV": 2.94, "sizes_of_the_largest_moments_within_atomic_spheres_μB": {"Cr": 1.58}}, "structure": {"cell": {"a": 10.159, "b": 3.786, "c": 10.9}, "sites": [["Y", "4c", 0.1092, 0.25, 0.2216], ["Y", "4c", 0.1397, 0.25, 0.552], ["Cr", "4c", 0.1776, 0.25, 0.8761], ["O", "4c", 0.0112, 0.25, 0.8438], ["O", "4c", 0.2276, 0.25, 0.0362], ["O", "4c", 0.2755, 0.25, 0.3783], ["O", "4c", 0.2655, 0.25, 0.7309], ["O", "4c", 0.492, 0.25, 0.1044]], "relaxed_in": "r²SCAN+U (U = 1 eV on Cr)", "starting_structure": "a guess, made by putting other elements into a known structure and scaling its cell"}, "ground_state": {"method": "r²SCAN+U", "program": "dft", "energy_above_hull_meV_per_atom": 17, "band_gap_eV": 1.35, "magnetic_order": "antiferromagnetic"}, "notes_on_the_results": {"notes": ["The valence bands are as high at Γ, to within 0.01 eV.", "The remaining notes are on the crystal's structure and ground state.", "The crystal's relaxation moved far from the starting structure."]}, "run_times": {"this_property": ["HSE06 single point with band energies (32 atoms, 24 k-points, bands at 6 k-points, spin-polarised): 2.2 min on 16 vCPUs (AMD EPYC)."]}}